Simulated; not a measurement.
{"formula": "Rb5Li6B11O22", "space_group": "C2", "property": "electronic permittivity and Born charges", "method": {"name": "HSE06 perturbation theory, with the ions held, on the structure from r²SCAN", "program": "dft", "known_error": "In our tests of HSE06 on 19 crystals without moments, the electronic permittivity was typically 2% from the measured one, and at worst 35% too low."}, "notes": ["The indices and the reflectance, at normal incidence, hold well below the gap and above the vibrations, and the polarisability is by Clausius and Mossotti's relation. A single permittivity is a mean over directions, and the single index and the reflectance follow from the mean electronic permittivity. The principal indices are listed lowest first, and the birefringence is their spread.", "Tensors have x along a and y in the plane of a and b, and a Born tensor is that of the atom at its site's listed position, with a row for each direction of the field. An element's sites are numbered in the structure's order.", "The structure's stability wasn't tested in HSE06.", "The remaining notes are on the crystal's structure and ground state.", "The gap in r²SCAN is typically 20 to 30% too narrow, by our tests."], "values": {"electronic_permittivity": 2.33, "refractive_index": 1.53, "principal_refractive_indices": [1.511, 1.52, 1.545], "birefringence": 0.033, "reflectance_below_the_gap": 0.043, "electronic_polarisability_Å3_per_formula_unit": 39.8, "electronic_permittivity_tensor": [[2.34, 0, 0.04], [0, 2.28, 0], [0.04, 0, 2.36]], "born_charges_e": [{"site": "Rb1", "mean": 1.27, "tensor": [[1.3, 0, -0.08], [0, 1.2, 0], [0.04, 0, 1.32]]}, {"site": "Rb2", "mean": 1.24, "tensor": [[1.17, 0.04, 0.02], [0.03, 1.23, 0.03], [0.02, -0.03, 1.33]]}, {"site": "Rb3", "mean": 1.23, "tensor": [[1.28, 0.01, 0.14], [0.03, 1.13, -0.05], [0.09, -0.01, 1.28]]}, {"site": "Li1", "mean": 1.06, "tensor": [[0.99, -0.1, 0.16], [-0.07, 1.17, 0.1], [0.07, 0.05, 1.0]]}, {"site": "Li2", "mean": 1.04, "tensor": [[1.02, -0.15, -0.04], [-0.15, 1.02, -0.08], [0.06, -0.17, 1.07]]}, {"site": "Li3", "mean": 1.03, "tensor": [[1.17, -0.03, -0.01], [0.03, 0.94, 0.16], [0, 0.07, 0.99]]}, {"site": "B1", "mean": 1.9, "tensor": [[0.58, 0, 0.09], [0, 2.87, 0], [0.17, 0, 2.24]]}, {"site": "B2", "mean": 2.28, "tensor": [[2.18, 0.04, -0.25], [0.01, 2.18, 0.17], [-0.46, 0.29, 2.47]]}, {"site": "B3", "mean": 2.32, "tensor": [[2.27, -0.02, 0.03], [0.01, 2.39, -0.37], [0.06, -0.57, 2.31]]}, {"site": "B4", "mean": 1.97, "tensor": [[2.37, -0.86, 0.4], [-0.97, 1.51, 0.56], [0.37, 0.62, 2.01]]}, {"site": "B5", "mean": 1.9, "tensor": [[1.8, 0.58, 0.81], [0.54, 1.87, -0.48], [0.99, -0.55, 2.02]]}, {"site": "B6", "mean": 1.91, "tensor": [[2.49, 0.83, -0.07], [0.84, 0.96, 0.21], [-0.07, 0.12, 2.29]]}, {"site": "O1", "mean": -1.63, "tensor": [[-1.22, 0, -0.01], [0, -2.43, 0], [0.05, 0, -1.24]]}, {"site": "O2", "mean": -1.67, "tensor": [[-1.19, 0, 0.37], [0, -1.58, 0], [0.39, 0, -2.25]]}, {"site": "O3", "mean": -1.57, "tensor": [[-1.01, -0.24, -0.07], [-0.14, -1.95, 0.42], [-0.03, 0.5, -1.75]]}, {"site": "O4", "mean": -1.59, "tensor": [[-1.31, 0.51, 0.07], [0.62, -1.9, -0.42], [0.1, -0.53, -1.56]]}, {"site": "O5", "mean": -1.52, "tensor": [[-1.82, -0.56, -0.67], [-0.55, -1.29, -0.01], [-0.74, 0.03, -1.44]]}, {"site": "O6", "mean": -1.67, "tensor": [[-1.52, 0.11, 0.16], [0.07, -1.33, 0.49], [0.2, 0.51, -2.15]]}, {"site": "O7", "mean": -1.55, "tensor": [[-1.62, -0.49, -0.33], [-0.61, -1.38, -0.23], [-0.4, -0.3, -1.66]]}, {"site": "O8", "mean": -1.59, "tensor": [[-1.31, -0.05, -0.48], [-0.05, -1.45, 0.5], [-0.51, 0.59, -2.01]]}, {"site": "O9", "mean": -1.57, "tensor": [[-2.02, -0.28, 0.43], [-0.19, -0.91, 0.07], [0.49, 0.1, -1.79]]}, {"site": "O10", "mean": -1.63, "tensor": [[-2.03, 0.57, 0.01], [0.65, -1.52, -0.02], [0.01, -0.08, -1.34]]}, {"site": "O11", "mean": -1.62, "tensor": [[-2.17, 0.48, -0.02], [0.44, -1.45, 0.01], [0.05, 0.05, -1.25]]}, {"site": "O12", "mean": -1.59, "tensor": [[-1.66, 0.12, -0.48], [0.11, -1.26, -0.12], [-0.61, -0.11, -1.86]]}]}, "structure": {"cell": {"a": 11.636, "b": 7.111, "c": 13.756, "beta": 106.98}, "sites": [["Rb", "2a", 0, 0, 0], ["Rb", "4c", 0.1795, 0.145, 0.7873], ["Rb", "4c", 0.2019, 0.3383, 0.4112], ["Li", "4c", 0.0805, 0.5249, 0.5946], ["Li", "4c", 0.2084, 0.3115, 0.046], ["Li", "4c", 0.2254, 0.6758, 0.7678], ["B", "2b", 0, 0.1488, 0.5], ["B", "4c", 0.0053, 0.8547, 0.4093], ["B", "4c", 0.0127, 0.7161, 0.7654], ["B", "4c", 0.0485, 0.4173, 0.164], ["B", "4c", 0.1457, 0.5602, 0.9257], ["B", "4c", 0.1572, 0.9091, 0.3162], ["O", "2b", 0, 0.3376, 0.5], ["O", "2b", 0, 0.7477, 0.5], ["O", "4c", 0.0462, 0.0453, 0.5892], ["O", "4c", 0.0517, 0.5333, 0.2454], ["O", "4c", 0.0629, 0.4119, 0.9144], ["O", "4c", 0.0633, 0.75, 0.6813], ["O", "4c", 0.07, 0.8637, 0.2253], ["O", "4c", 0.1181, 0.7105, 0.8587], ["O", "4c", 0.1305, 0.8771, 0.4067], ["O", "4c", 0.1408, 0.3125, 0.1587], ["O", "4c", 0.2362, 0.4805, 0.6831], ["O", "4c", 0.2504, 0.0558, 0.0012]], "relaxed_in": "r²SCAN", "starting_structure": "a measured one from the Crystallography Open Database"}, "ground_state": {"method": "r²SCAN", "program": "dft", "energy_above_hull_meV_per_atom": 2, "magnetic_order": "none"}, "run_times": {"this_property": ["HSE06 single point (44 atoms, 9 k-points): 32 s on 16 vCPUs (Intel Xeon).", "HSE06 DFPT permittivity and Born charges with their ground state (44 atoms, 9 k-points, further k-points of its own for the field's response): 1.7 min on 32 vCPUs (Intel Xeon).", "Together these used 62 vCPU-minutes."]}}